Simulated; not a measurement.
{"formula": "HfCoNiPt", "space_group": "Pmmm", "property": "relaxed structure and formation energy", "method": {"name": "r²SCAN", "program": "dft", "known_error": "On magnetic metals in our tests, it missed measured formation enthalpies by 0.08 eV per atom and volumes by 2% on average. Its competing phases and elements may have used any of our builds. Put on one zero, their energies agreed within 0.13 meV per atom in nine of ten, but about one magnetic run in fifty ended in another state."}, "notes": ["A learned potential took the relaxation's first steps, and DFT finished it. No distortion of lower symmetry was looked for, except any that an order of spins or orbitals brings, so the crystal may be unstable against one.", "The values with spin–orbit coupling rest on a further run, with no atom moved and the spins started along c. All the others leave it out.", "The hull is built from a list of measured and predicted phases of these elements, in the same method. Most of those were relaxed by a learned potential and then loosely by DFT, which in a few left the potential's cell as it was.", "In our tests the cohesive energies of 22 transition metals missed by 0.4 eV per atom on average, and a compound carries its elements' errors in proportion.", "The states at the Fermi level are averaged over about 0.1 eV.", "Our list of phases has no other structure of this formula, so none was compared.", "r²SCAN puts the magnetic metals Cr, Fe and Co too low in energy beside many of their compounds, so one that has been made can seem unstable, most of all where that element is among its competing phases. In our tests, the formation energies of CoSb, Co₂P, Zr₂Co, HfCo₂, FeGe, FeSi and Cr₃Si lay about 0.1 to 0.2 eV per atom above measured ones, but those of Pt's alloys with Cr or Fe (CrPt₃, FePt, FePt₃ and Fe₃Pt) lay about as far below.", "r²SCAN can give a metal moments that are too large, or that the real one lacks, and can choose the wrong order."], "structure": {"cell": {"a": 3.726, "b": 3.802, "c": 3.907}, "sites": [["Hf", "1a", 0, 0, 0], ["Co", "1f", 0.5, 0.5, 0], ["Ni", "1d", 0.5, 0, 0.5], ["Pt", "1g", 0, 0.5, 0.5]], "relaxed_in": "r²SCAN", "before_relaxation": {"source": "a calculated one from the Alexandria database", "space_group": "Pmmm", "cell": {"a": 3.743, "b": 3.823, "c": 3.936}, "sites": [["Hf", "1a", 0, 0, 0], ["Co", "1f", 0.5, 0.5, 0], ["Ni", "1d", 0.5, 0, 0.5], ["Pt", "1g", 0, 0.5, 0.5]]}}, "values": {"formation_energy_eV_per_atom": -0.613, "energy_above_hull_meV_per_atom": 66, "cohesive_energy_eV_per_atom": 5.97, "band_gap_eV": 0.0, "states_at_fermi_level_per_eV_per_atom": 0.31, "unenhanced_sommerfeld_coefficient_mJ_per_K2_per_mol_of_atoms": 0.73, "density_g_per_cm3": 14.74, "volume_Å3_per_atom": 13.84, "magnetic_order": "ferromagnetic", "kind_of_order_is_decided_in_this_method": true, "net_moment_μB_per_formula_unit": 0.87, "formation_energy_with_spin_orbit_eV_per_atom": -0.615, "band_gap_with_spin_orbit_eV": 0.0, "states_at_fermi_level_with_spin_orbit_per_eV_per_atom": 0.31, "dimensions_of_bonding": 3, "is_polar": false, "nearest_neighbours_Å": {"Hf–Co": 2.66, "Ni–Pt": 2.66}, "neighbours": {"Hf": "4 Co at 2.66 Å, 4 Ni at 2.70 Å and 4 Pt at 2.73 Å [cuboctahedron]", "Co": "4 Hf at 2.66 Å, 4 Pt at 2.70 Å and 4 Ni at 2.73 Å [cuboctahedron]", "Ni": "4 Pt at 2.66 Å, 4 Hf at 2.70 Å and 4 Co at 2.73 Å [cuboctahedron]", "Pt": "4 Ni at 2.66 Å, 4 Co at 2.70 Å and 4 Hf at 2.73 Å [cuboctahedron]"}, "shortest_distances_of_other_pairs_Å": {"Hf–Hf": 3.73, "Co–Co": 3.73, "Ni–Ni": 3.73, "Pt–Pt": 3.73}, "lowest_mixture_of_other_formulas": [{"formula": "HfNi2Pt", "space_group": "Cmcm", "share_of_atoms": 0.5, "formation_energy_eV_per_atom": -0.748, "structure_is_by_analogy": true}, {"formula": "HfPt", "space_group": "Cmcm", "share_of_atoms": 0.25, "formation_energy_eV_per_atom": -1.221, "structure_is_from": "the Materials Project"}, {"formula": "Co", "share_of_atoms": 0.25}], "energy_above_that_mixture_meV_per_atom": 66}, "notes_on_the_results": {"notes": ["The formation energy is relative to hcp Hf, ferromagnetic fcc Co (lower in r²SCAN than its usual form), ferromagnetic fcc Ni and fcc Pt."]}, "run_times": {"relaxation_and_ground_state": ["The learned potential PET-OMat, first guess at the structure, which DFT may not use (4 atoms): 9 s on 4 vCPUs (AMD EPYC).", "r²SCAN single point, 15 runs: from 8 s (4 atoms, 150 k-points, spin-polarised) to 34 s (8 atoms, 448 k-points, spin-polarised, light settings) on 4 vCPUs (AMD EPYC), summing to 5.1 min.", "r²SCAN single point, 2 runs (spin-polarised): 17 s (16 atoms, 216 k-points, light settings) and 30 s (8 atoms, 1,872 k-points) on 16 vCPUs (AMD EPYC).", "r²SCAN relaxation, 4 runs (spin-polarised): from 11 s (4 atoms, 686 k-points, 5 steps) to 35 s (4 atoms, 3,744 k-points, 5 steps) on 16 vCPUs (AMD EPYC), summing to 85 s.", "r²SCAN single point with band energies (4 atoms, 3,744 k-points, bands at 618 k-points, spin-polarised): 29 s on 16 vCPUs (AMD EPYC).", "r²SCAN single point with density of states (4 atoms, 2,662 k-points, spin-polarised): 19 s on 16 vCPUs (AMD EPYC).", "r²SCAN+SOC single point with density of states (4 atoms, 2,662 k-points): 36 s on 16 vCPUs (AMD EPYC).", "Together these used 78 vCPU-minutes."]}}